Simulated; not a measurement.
{"formula": "K2SiP2", "space_group": "Ibam", "property": "spin–orbit splittings at the band edges", "method": {"name": "r²SCAN with spin–orbit coupling", "program": "dft", "known_error": "In our tests on 11 semiconductors with no atom heavier than tellurium, r²SCAN's split-off energies were typically 5% under the measured ones (in Carrier and Wei, arXiv:cond-mat/0403409), while its gaps are usually too narrow, and its spin splittings have had only one test against measurement (Sakano et al., arXiv:1205.3005)."}, "notes": ["The bands, and so the gap, were made self-consistent with spin–orbit coupling, with no atom moved.", "The crystal has an inversion, which with time reversal keeps every level twofold, so no band's spins are split.", "Coordinates of k are in the reciprocal axes of the conventional cell.", "The remaining notes are on the crystal's structure and ground state.", "The gap in r²SCAN+rVV10 is typically 20 to 30% too narrow, by our tests."], "structure": {"cell": {"a": 6.805, "b": 12.898, "c": 6.071}, "sites": [["K", "8j", 0.1603, 0.3536, 0], ["Si", "4a", 0, 0, 0.25], ["P", "8j", 0.1666, 0.0968, 0]], "relaxed_in": "r²SCAN+rVV10", "starting_structure": "a calculated one from the Materials Project"}, "values": {"r²SCAN_gap_without_the_coupling_eV": 1.53, "r²SCAN_gap_with_the_coupling_eV": 1.53, "valence_top_at": "zone-boundary point k = (0, 1, 0)", "conduction_bottom_at": "near k = (0, 0, 0.58)", "valence_spin_splitting_meV": 0, "valence_spin_splitting_coefficient_α_eV_Å": 0, "conduction_spin_splitting_meV": 0, "conduction_spin_splitting_coefficient_α_eV_Å": 0}, "ground_state": {"method": "r²SCAN+rVV10", "program": "dft", "energy_above_hull_meV_per_atom": 0, "magnetic_order": "none"}, "notes_on_the_results": {"notes": ["Without the coupling, neither edge is a threefold level that lies clear of the other bands, so no split-off energy is given."]}, "run_times": {"this_property": ["r²SCAN single point, 2 runs (10 atoms): 6 s (32 k-points) and 10 s (147 k-points) on 4 vCPUs (AMD EPYC).", "r²SCAN single point with band energies, 3 runs (10 atoms, 32 k-points): from 7 s (bands at 10 k-points) to 14 s (bands at 64 k-points) on 4 vCPUs (AMD EPYC), summing to 30 s.", "r²SCAN+SOC single point with band energies (10 atoms, 32 k-points, with a search for the band edges over many further k-points): 10 s on 16 vCPUs (AMD EPYC).", "Together these used 5.7 vCPU-minutes."]}}